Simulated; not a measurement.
{"formula": "CaCu2SnS4", "space_group": "I-42m", "property": "orbital make-up of the electronic states", "method": {"name": "r²SCAN, with Löwdin's projections of the states", "program": "our DFT code", "known_error": "In our tests on 61 crystals, our DFT code and VASP agreed within 0.05 eV on a centre and 1 point on a share nine times in ten, but another choice of orbitals often changes a share by 10 to 60% of itself, and typically moves a centre by 0.1 eV, or by 0.3 for an early metal's d and 0.7 for a metal's p."}, "notes": ["Our DFT code projects the states on free atoms' orbitals, made orthogonal by Löwdin's method, and our own script averages over energy, so counts and shares are approximate.", "A shell's centre is the mean energy of the middle 80% of its filled states, over all its element's atoms, and its marks are the means around their 10% and 90% points. Its count includes its share of the bonds, so a formally empty shell has one too.", "Energies are from the valence-band top, and states are counted down to −12 eV, or −17 for Sn 5s, Sn 5p and S 3p. A shell may have gaps between its marks, so its centre is a mean and needn't be a level. Weight in a distant band can pull a mark far out, and the centre too.", "The shares of the highest filled and the lowest empty state are means over any states that are degenerate with them. Those within 0.3 eV can differ, since a flatter band nearby can outweigh that state.", "The empty d shell of Ca is projected on for the shares, and not for the counts.", "The d shell of Ca is wide enough to take in part of the neighbours' states, so its weight in the filled states can be too high.", "These states are calculated without spin–orbit coupling, which would split Sn 5p.", "The remaining notes are on the crystal's structure and ground state.", "r²SCAN puts Cu's and Ag's filled d levels too high, so such a compound's gap is typically 0.6 to 1.1 eV too narrow, and can close."], "caution": "Some of these results are doubtful; see the notes after them.", "values": {"filled_shells": {"Cu 3d": {"electrons_per_atom": 9.8, "centre_eV": -1.58, "lower_mark_eV": -3.6, "upper_mark_eV": -0.5}, "Sn 5s": {"electrons_per_atom": 1.2, "centre_eV": -9.12, "lower_mark_eV": -14.2, "upper_mark_eV": -5.1}, "Sn 5p": {"electrons_per_atom": 2.0, "centre_eV": null, "lower_mark_eV": null, "upper_mark_eV": -2.0}, "S 3p": {"electrons_per_atom": 4.9, "centre_eV": -3.6, "lower_mark_eV": -5.7, "upper_mark_eV": -1.0}}, "shares_within_0.3_eV_of_the_valence_band_top_percent": {"Cu 3d": 55, "S 3p": 37, "Ca 3d": 2, "Sn 5p": 1, "Sn 5s": 1, "the rest": 5}, "shares_within_0.3_eV_of_the_conduction_band_bottom_percent": {"S 3p": 29, "Sn 5s": 21, "Ca 3d": 3, "Cu 3d": 2, "the rest": 46}, "shares_of_the_highest_filled_state_percent": {"Cu 3d": 54, "S 3p": 38, "Ca 3d": 4, "the rest": 5}, "shares_of_the_lowest_empty_state_percent": {"S 3p": 22, "Sn 5s": 19, "Ca 3d": 1, "the rest": 58}}, "structure": {"cell": {"a": 5.885, "c": 10.251}, "sites": [["Ca", "2a", 0, 0, 0], ["Cu", "4d", 0, 0.5, 0.25], ["Sn", "2b", 0, 0, 0.5], ["S", "8i", 0.2279, 0.2279, 0.3539]], "relaxed_in": "r²SCAN", "starting_structure": "a calculated one from the Alexandria database"}, "ground_state": {"method": "r²SCAN", "program": "our DFT code", "energy_above_hull_meV_per_atom": 93, "magnetic_order": "none"}, "notes_on_the_results": {"notes": ["Part of Sn 5p lies far down, among the s bands, which pull its lower mark down to −13.4 eV, and can pull its centre too, which comes out at −6.49 eV, so neither is given as a value.", "The rest of the states lies in shells that aren't named, such as most elements' outer s, or in no orbital, as between the atoms. At the conduction-band bottom it is so large that the named shells are a poor description. Most metals' empty p shells aren't projected on, so their neighbours' counts and shares take in part of that weight."]}, "run_times": {"this_property": ["Our DFT code, r²SCAN single point with density of states, 2 runs (8 atoms, 6×6×6 k-mesh, 11×11×11 k-mesh for the density of states): 14 to 17 s each on 16 vCPUs (AMD EPYC).", "Of these, the runs added for the analysis of the shells (methods run: r²SCAN) used 3.7 vCPU-minutes.", "Of these, the runs added for the analysis of the band edges (methods run: r²SCAN) used 4.5 vCPU-minutes.", "A calculation may also rest on runs that weren't added for it."]}}